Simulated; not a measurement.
{"formula": "Ba7Sn(BO3)6", "space_group": "R-3", "property": "Raman spectrum", "method": {"name": "harmonic modes at Γ, from force constants, Born charges and Raman tensors by perturbation theory in r²SCAN, with Placzek's formula for a powder's areas at 532 nm and 300 K, off resonance", "program": "The DFT code, with our own scripts for the modes, their symmetries and their areas", "known_error": "In our tests on 40 insulators, half of 110 measured Raman lines were met within 1.4%, and nine in ten within 7%; the line of largest area was the one that is measured strongest in 8 of 10 crystals (whose spectra we took from memory), and no efficiency was set against a measured one."}, "notes": ["Strongest means of largest area. Widths aren't calculated, and a narrow line may stand taller.", "Only a few kinds of bond are examined in naming a mode's motion, so it may also stretch others.", "The values leave out spin–orbit coupling.", "The remaining notes are on the crystal's structure and ground state.", "The gap in r²SCAN is typically 20 to 30% too narrow, by our tests."], "values": {"lines_allowed_by_symmetry": 30, "strongest_line_cm-1": 331, "strongest_line_percent_of_area": 22, "strongest_line_efficiency_1e-9_per_cm_per_sr": 43, "total_efficiency_1e-9_per_cm_per_sr": 200, "lines": [{"frequency_cm-1": 64, "symmetry": "Ag", "area_percent_of_strongest": 3, "kinetic_energy_and_motion": "Ba 91%"}, {"frequency_cm-1": 73, "symmetry": "Eg", "area_percent_of_strongest": 10, "kinetic_energy_and_motion": "Ba 97%"}, {"frequency_cm-1": 80, "symmetry": "Ag", "area_percent_of_strongest": 4, "kinetic_energy_and_motion": "Ba 81%, O 18%"}, {"frequency_cm-1": 100, "symmetry": "Ag", "area_percent_of_strongest": 4, "kinetic_energy_and_motion": "Ba 95%"}, {"frequency_cm-1": 100, "symmetry": "Eg", "area_percent_of_strongest": 6, "kinetic_energy_and_motion": "Ba 94%"}, {"frequency_cm-1": 130, "symmetry": "Eg", "area_percent_of_strongest": 13, "kinetic_energy_and_motion": "Ba 92%"}, {"frequency_cm-1": 145, "symmetry": "Ag", "area_percent_of_strongest": 19, "kinetic_energy_and_motion": "O 77%; shifts BO₃ groups"}, {"frequency_cm-1": 153, "symmetry": "Eg", "area_percent_of_strongest": 29, "kinetic_energy_and_motion": "O 81%; shifts BO₃ groups"}, {"frequency_cm-1": 180, "symmetry": "Ag", "area_percent_of_strongest": 12, "kinetic_energy_and_motion": "O 89%"}, {"frequency_cm-1": 195, "symmetry": "Eg", "area_percent_of_strongest": 36, "kinetic_energy_and_motion": "O 93%; turns BO₃ groups"}, {"frequency_cm-1": 200, "symmetry": "Ag", "area_percent_of_strongest": 2, "kinetic_energy_and_motion": "O 84%, Ba 15%; turns BO₃ groups"}, {"frequency_cm-1": 223, "symmetry": "Eg", "area_percent_of_strongest": 11, "kinetic_energy_and_motion": "O 90%; turns BO₃ groups"}, {"frequency_cm-1": 254, "symmetry": "Eg", "area_percent_of_strongest": 34, "kinetic_energy_and_motion": "O 87%; shifts BO₃ groups"}, {"frequency_cm-1": 255, "symmetry": "Ag", "area_percent_of_strongest": "<1", "kinetic_energy_and_motion": "O 84%; shifts BO₃ groups"}, {"frequency_cm-1": 262, "symmetry": "Eg", "area_percent_of_strongest": 2, "kinetic_energy_and_motion": "O 87%; shifts BO₃ groups"}, {"frequency_cm-1": 290, "symmetry": "Eg", "area_percent_of_strongest": 35, "kinetic_energy_and_motion": "O 93%; turns BO₃ groups"}, {"frequency_cm-1": 322, "symmetry": "Ag", "area_percent_of_strongest": 5, "kinetic_energy_and_motion": "O 86%"}, {"frequency_cm-1": 331, "symmetry": "Ag", "area_percent_of_strongest": 100, "kinetic_energy_and_motion": "O 92%; turns BO₃ groups"}, {"frequency_cm-1": 564, "symmetry": "Ag", "area_percent_of_strongest": 19, "kinetic_energy_and_motion": "O 93%; bends BO₃ groups"}, {"frequency_cm-1": 568, "symmetry": "Eg", "area_percent_of_strongest": 3, "kinetic_energy_and_motion": "O 93%; bends BO₃ groups"}, {"frequency_cm-1": 607, "symmetry": "Eg", "area_percent_of_strongest": 3, "kinetic_energy_and_motion": "O 90%; bends BO₃ groups"}, {"frequency_cm-1": 611, "symmetry": "Ag", "area_percent_of_strongest": 46, "kinetic_energy_and_motion": "O 85%; bends BO₃ groups"}, {"frequency_cm-1": 752, "symmetry": "Eg", "area_percent_of_strongest": 2, "kinetic_energy_and_motion": "B 79%, O 21%; bends BO₃ groups"}, {"frequency_cm-1": 757, "symmetry": "Ag", "area_percent_of_strongest": 4, "kinetic_energy_and_motion": "B 77%, O 23%; bends BO₃ groups"}, {"frequency_cm-1": 909, "symmetry": "Eg", "area_percent_of_strongest": 1, "kinetic_energy_and_motion": "O 97%; stretches B–O"}, {"frequency_cm-1": 931, "symmetry": "Ag", "area_percent_of_strongest": 4, "kinetic_energy_and_motion": "O 100%; stretches B–O symmetrically"}, {"frequency_cm-1": 1131, "symmetry": "Eg", "area_percent_of_strongest": 1, "kinetic_energy_and_motion": "B 72%, O 28%; stretches B–O antisymmetrically"}, {"frequency_cm-1": 1232, "symmetry": "Ag", "area_percent_of_strongest": 44, "kinetic_energy_and_motion": "B 69%, O 31%; stretches B–O antisymmetrically"}, {"frequency_cm-1": 1305, "symmetry": "Eg", "area_percent_of_strongest": 4, "kinetic_energy_and_motion": "B 74%, O 26%; stretches B–O antisymmetrically"}, {"frequency_cm-1": 1305, "symmetry": "Ag", "area_percent_of_strongest": "<1", "kinetic_energy_and_motion": "B 74%, O 26%; stretches B–O antisymmetrically"}], "optical_modes_by_where_symmetry_allows_them": {"Raman": "15Ag + 15Eg", "infrared": "16Au + 16Eu"}, "mean_electronic_permittivity": 3.11}, "structure": {"cell": {"a": 13.11, "c": 9.603}, "sites": [["Ba", "3a", 0, 0, 0], ["Ba", "18f", 0.0357, 0.4665, 0.3037], ["Sn", "3b", 0, 0, 0.5], ["B", "18f", 0.0571, 0.1913, 0.2518], ["O", "18f", 0.0067, 0.2537, 0.2021], ["O", "18f", 0.0315, 0.1494, 0.3907], ["O", "18f", 0.0383, 0.866, 0.1755]], "relaxed_in": "r²SCAN", "starting_structure": "a measured one from the Crystallography Open Database"}, "ground_state": {"method": "r²SCAN", "program": "dft", "energy_above_hull_meV_per_atom": 0, "magnetic_order": "none"}, "notes_on_the_results": {"notes": ["In the vibration at 331 cm⁻¹, with the largest move of an atom taken as 0.1 Å, the first-order changes of length include −0.01 to +0.02 Å for B–O (1.37 to 1.42 Å long, and changing most at 1.42), +0.07 Å for Sn–O (2.07 Å long) and −0.07 to +0.06 Å for Ba–O (2.64 to 3.08 Å long, and changing most at 2.91).", "For the three strongest lines, the sites with at least 15% of the kinetic energy are: O2 (43%), O1 (29%) and O3 (20%) in the Ag line at 331 cm⁻¹; O3 (31%), O1 (28%) and O2 (26%) in the Ag line at 611 cm⁻¹; B (69%) and O2 (16%) in the Ag line at 1232 cm⁻¹. An element's sites are numbered in the structure's order.", "A separate calculation of its harmonic spectrum, by frozen waves, found no imaginary mode at its own wavevectors."]}, "run_times": {"this_property": ["r²SCAN DFPT Γ-point phonons, permittivity and Born charges with their ground state (32 atoms, 3×3×3 k-mesh, further k-points of its own for the field's response): 81 s on 16 vCPUs (AMD EPYC).", "r²SCAN DFPT Raman tensors and χ⁽²⁾ with their ground state (32 atoms, 2×2×2 k-mesh, 3×3×3 k-mesh for the density and further k-points of its own for the field's response): 69 s on 16 vCPUs (AMD EPYC).", "Together these used 40 vCPU-minutes."]}}